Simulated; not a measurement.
{"material": "amorphous SiO₂/largely crystalline HfO₂ with an oxide layer of 50% In and 50% Zr", "family": "dipole layers between amorphous silica and largely crystalline hafnia", "design": {"dopant": "Zr", "codopant": "In", "share": 50}, "added_cations_1e14_per_cm2": {"In": 3.63, "Zr": 3.63}, "method": "Learned potentials made this structure. NEP89 quenched the two films, and PET-MAD relaxed them, and then, with every mass set to 25 u, melted the middle of the stack at 5000 K, held it at 3200 K for 4.5 ps, cooled it to 1400 K in 9 ps and then to 100 K, and relaxed it. r²SCAN at 500 eV (PAW, Γ point, dipole correction) then relaxed it for up to 12 steps, towards 0.12 eV/Å. Atoms tagged 0 stayed where the potentials put them, and those tagged 2 moved as one body. The undoped stacks' and crystalline oxides' values were calculated beforehand in the DFT code, with the same PAW files. A threshold shift is the vacuum step of a blank, which is the same stack with a layer of HfO₂, less this stack's.", "check_against_measurements": "This method missed its check: for six elements, differences between mean shifts were 0.32 V off, where 0.25 was allowed and predicting no change gives 0.44. That supports a large change's direction, and not its size. The other quantities are unchecked. No measured shift was compared for In. No measured shift was compared for Zr.", "limits": "There is no silicon channel, gate metal or fixed charge, and the layer was put at the interface by hand. The potentials have no explicit long-range electrostatics. PET-MAD's energies favour large dipoles more than r²SCAN's do, so it probably exaggerates differences between layers. The slab's free faces can set its gap. The melt's height is fixed by an assumed volume for each oxide, which the added thickness mostly repeats.", "note": "This is one small glass. Its step scatters from glass to glass by 0.6 to 1.2 V, depending on the layer, so only the mean of many is a prediction. A state's shares are as the DFT code divides it among the atoms, and another division would give other shares.", "zero_of_the_shifts": "The blank only adds HfO₂ to HfO₂, which should shift nothing, yet its vacuum step lies 0.26 ± 0.05 V from that of the stack with no layer, for an unknown cause. So the zero of these shifts is unsure by about that much, and those from the blank were mostly more negative than the measured ones. This layer's mean shift is negative from the blank and positive from the stack with no layer, so the calculation doesn't show which way it moves a threshold.", "threshold_shift_of_all_cells_V": {"mean": -0.121, "standard_error": 0.066, "cells": 128, "mean_from_the_stack_with_no_layer": 0.144}, "r2SCAN": {"vacuum_step_hafnia_less_silica_eV": -1.818, "slab_gap_eV": 2.758, "highest_filled_state_shares": {"O": 0.93, "Si": 0.01, "Hf": 0.01, "In": 0.02, "Zr": 0.02}, "lowest_empty_state_shares": {"O": 0.48, "Si": 0.0, "Hf": 0.17, "In": 0.35, "Zr": 0.0}, "threshold_shift_V": -0.567, "largest_force_left_eV_per_angstrom": 0.057, "dopants": {"In": {"effective_coordination_number": 5.15, "oxygen_bond_angstrom": 2.15, "share_of_its_oxygens_on_Si": 0.15, "share_of_its_oxygens_on_Hf": 0.75}, "Zr": {"effective_coordination_number": 5.49, "oxygen_bond_angstrom": 2.085, "share_of_its_oxygens_on_Si": 0.33, "share_of_its_oxygens_on_Hf": 0.5}}, "Si_O_Si_bridges": 42, "oxygens_on_one_Si": 12, "O_O_bonds": 0}, "structure_from_the_learned_potentials": {"cell_angstrom": [10.5, 10.5, 29.0], "elements": "O Si Si Si O O O Si O O O Si Si O Si O Si Si Si O Si O O Si O O O Si Si O O O O O Si O O Si O O Si O O O O Si O O Si O O O O Si O Si O O O Si Si O O Si O O O O O O O O Hf O O Hf O O O O Hf O O Hf Hf O Hf O O O Hf O Hf O O O O O Hf O Hf O O O Hf O O Hf O O Hf Hf O O Hf O O O O Hf Hf O O O O Hf O Hf O O Hf O O O Hf O O O Hf O Hf O O Hf In O In Zr O O Zr O O O O Zr O Zr O O O O O In O In", "tags": "1110001111100100011011100101100111000101100000110010101100000111001000012121221112122112221111122121211122121111212222112211112222121122222211211111111111111111111111", "positions_angstrom": [[2.153, 3.92, 14.797], [4.234, 4.77, 11.287], [6.508, 7.194, 9.118], [1.159, 3.825, 5.944], [6.919, 7.622, 5.96], [6.469, 1.469, 6.182], [10.21, 4.203, 9.941], [10.008, 4.705, 11.52], [9.934, 9.743, 12.484], [7.697, 0.3, 11.05], [3.914, 9.345, 11.181], [8.874, 3.632, 6.27], [10.361, 4.846, 8.445], [7.617, 1.566, 15.11], [3.841, 4.795, 5.748], [1.033, 4.197, 7.531], [7.846, 0.888, 6.859], [7.067, 1.193, 9.841], [4.74, 9.725, 9.823], [4.77, 3.497, 5.349], [7.08, 4.374, 10.722], [10.025, 0.846, 10.298], [4.197, 6.419, 11.238], [8.081, 8.376, 6.844], [1.217, 0.791, 8.181], [8.354, 4.593, 11.708], [1.856, 8.238, 7.362], [5.99, 5.102, 15.169], [0.573, 10.437, 9.425], [8.982, 2.022, 6.563], [10.392, 9.069, 8.814], [4.623, 1.137, 15.178], [0.11, 7.632, 14.033], [5.76, 4.316, 11.662], [2.26, 1.358, 7.078], [3.602, 4.779, 7.347], [3.718, 9.927, 8.572], [9.184, 0.529, 11.665], [2.317, 4.683, 5.156], [7.194, 2.842, 10.064], [6.484, 7.818, 13.97], [7.567, 8.204, 8.403], [1.594, 2.268, 5.93], [10.159, 4.002, 5.318], [4.715, 6.122, 5.427], [6.066, 3.047, 6.232], [5.646, 8.348, 9.885], [5.525, 0.644, 9.85], [0.318, 7.854, 7.837], [0.245, 6.421, 8.611], [1.572, 9.978, 10.581], [8.157, 9.908, 6.303], [2.186, 1.621, 15.562], [4.162, 3.597, 8.29], [9.022, 1.703, 12.719], [9.457, 8.723, 13.765], [7.372, 3.883, 5.708], [3.384, 2.216, 7.891], [7.768, 0.681, 8.444], [3.17, 9.232, 7.195], [5.41, 7.195, 6.436], [3.996, 4.094, 9.812], [7.005, 5.826, 9.888], [4.152, 7.879, 11.981], [5.585, 6.609, 7.951], [2.811, 0.039, 6.302], [3.22, 4.205, 12.403], [9.612, 7.793, 6.717], [8.996, 4.578, 7.592], [4.389, 8.449, 6.504], [5.712, 3.369, 7.804], [7.996, 8.123, 13.441], [4.308, 0.038, 23.415], [2.831, 1.095, 12.799], [5.781, 0.039, 22.03], [3.688, 10.271, 19.621], [3.016, 8.796, 23.788], [8.301, 7.038, 21.836], [0.684, 3.657, 18.769], [7.11, 8.81, 20.259], [0.613, 0.158, 19.264], [8.304, 3.538, 21.837], [4.343, 4.779, 19.752], [4.309, 3.539, 23.418], [6.893, 5.292, 22.322], [0.542, 7.722, 17.292], [9.123, 0.697, 16.181], [5.776, 7.04, 22.028], [0.21, 1.788, 23.838], [0.209, 8.79, 23.841], [8.681, 3.098, 14.102], [1.872, 9.712, 14.716], [5.828, 3.341, 19.542], [6.967, 1.816, 20.241], [1.831, 5.431, 20.191], [3.055, 0.04, 21.83], [5.456, 8.788, 23.844], [1.954, 9.156, 20.146], [9.56, 3.538, 23.419], [6.181, 6.232, 14.023], [1.642, 5.293, 22.316], [7.764, 0.412, 17.649], [7.404, 4.328, 15.085], [9.607, 9.356, 19.37], [1.646, 1.791, 22.315], [0.525, 7.042, 22.026], [2.843, 6.32, 18.002], [6.896, 1.789, 22.324], [1.733, 1.677, 20.248], [9.57, 1.458, 19.884], [5.321, 8.159, 17.123], [7.877, 6.927, 19.634], [5.78, 3.54, 22.031], [6.948, 5.209, 20.193], [1.645, 8.791, 22.314], [0.53, 0.041, 22.025], [0.207, 5.29, 23.841], [5.454, 5.29, 23.844], [6.233, 3.127, 17.711], [0.743, 6.014, 18.276], [9.558, 7.04, 23.418], [8.307, 0.033, 21.838], [2.478, 0.18, 18.141], [9.881, 2.542, 15.523], [9.472, 5.684, 19.308], [8.048, 0.054, 19.649], [3.053, 3.541, 21.834], [9.563, 0.037, 23.417], [8.267, 5.292, 23.792], [8.27, 1.791, 23.793], [1.477, 7.929, 15.549], [3.013, 5.295, 23.787], [5.004, 10.248, 17.571], [4.272, 1.973, 19.667], [6.894, 8.79, 22.321], [3.049, 7.049, 21.832], [0.528, 3.542, 22.026], [3.017, 1.792, 23.787], [4.306, 7.041, 23.416], [5.457, 1.789, 23.844], [3.576, 6.601, 19.818], [6.908, 7.32, 18.033], [8.267, 8.789, 23.794], [2.661, 3.382, 19.566], [6.12, 1.425, 16.597], [5.466, 8.287, 12.811], [1.578, 5.391, 13.292], [3.218, 0.025, 16.198], [6.209, 8.542, 15.389], [0.152, 0.937, 17.455], [3.246, 5.06, 16.246], [5.214, 5.97, 16.397], [0.448, 5.999, 11.673], [2.756, 7.976, 12.777], [10.351, 3.958, 12.97], [3.385, 2.492, 14.121], [0.912, 5.085, 16.611], [2.005, 9.862, 12.507], [4.438, 8.351, 19.283], [9.424, 9.619, 15.106], [4.746, 4.033, 14.966], [3.397, 8.456, 16.385], [2.542, 6.406, 14.86], [1.028, 2.926, 16.702], [3.01, 3.481, 17.583], [9.553, 3.533, 20.024]]}, "structure_after_r2SCAN": {"cell_angstrom": [10.5, 10.5, 29.0], "elements": "O Si Si Si O O O Si O O O Si Si O Si O Si Si Si O Si O O Si O O O Si Si O O O O O Si O O Si O O Si O O O O Si O O Si O O O O Si O Si O O O Si Si O O Si O O O O O O O O Hf O O Hf O O O O Hf O O Hf Hf O Hf O O O Hf O Hf O O O O O Hf O Hf O O O Hf O O Hf O O Hf Hf O O Hf O O O O Hf Hf O O O O Hf O Hf O O Hf O O O Hf O O O Hf O Hf O O Hf In O In Zr O O Zr O O O O Zr O Zr O O O O O In O In", "tags": "1110001111100100011011100101100111000101100000110010101100000111001000012121221112122112221111122121211122121111212222112211112222121122222211211111111111111111111111", "positions_angstrom": [[2.32, 3.992, 14.689], [4.297, 4.832, 11.238], [6.512, 7.203, 9.111], [1.159, 3.825, 5.944], [6.919, 7.622, 5.96], [6.469, 1.469, 6.182], [10.23, 4.198, 9.93], [10.066, 4.766, 11.477], [10.033, 9.802, 12.405], [7.732, 0.352, 11.065], [3.97, 9.424, 11.161], [8.874, 3.632, 6.27], [10.361, 4.846, 8.445], [7.789, 1.625, 14.933], [3.841, 4.795, 5.748], [1.033, 4.197, 7.531], [7.846, 0.888, 6.859], [7.1, 1.224, 9.839], [4.775, 9.769, 9.788], [4.77, 3.497, 5.349], [7.134, 4.399, 10.71], [10.043, 0.87, 10.228], [4.26, 6.476, 11.186], [8.081, 8.376, 6.844], [1.217, 0.791, 8.181], [8.412, 4.616, 11.703], [1.856, 8.238, 7.362], [6.174, 5.195, 15.025], [0.58, 10.433, 9.397], [8.982, 2.022, 6.563], [10.392, 9.069, 8.814], [4.816, 1.237, 14.984], [0.25, 7.671, 13.934], [5.806, 4.353, 11.636], [2.26, 1.358, 7.078], [3.602, 4.779, 7.347], [3.718, 9.927, 8.572], [9.248, 0.573, 11.614], [2.317, 4.683, 5.156], [7.241, 2.869, 10.058], [6.645, 7.883, 13.803], [7.567, 8.204, 8.403], [1.594, 2.268, 5.93], [10.159, 4.002, 5.318], [4.715, 6.122, 5.427], [6.066, 3.047, 6.232], [5.651, 8.375, 9.86], [5.556, 0.686, 9.831], [0.318, 7.854, 7.837], [0.245, 6.421, 8.611], [1.611, 9.992, 10.523], [8.157, 9.908, 6.303], [2.365, 1.688, 15.352], [4.162, 3.597, 8.29], [9.184, 1.784, 12.622], [9.588, 8.753, 13.655], [7.372, 3.883, 5.708], [3.384, 2.216, 7.891], [7.768, 0.681, 8.444], [3.17, 9.232, 7.195], [5.41, 7.195, 6.436], [4.027, 4.122, 9.797], [7.047, 5.851, 9.882], [4.227, 7.942, 11.926], [5.585, 6.609, 7.951], [2.811, 0.039, 6.302], [3.27, 4.272, 12.333], [9.612, 7.793, 6.717], [8.996, 4.578, 7.592], [4.389, 8.449, 6.504], [5.712, 3.369, 7.804], [8.149, 8.147, 13.249], [4.621, 0.134, 23.199], [2.979, 1.192, 12.633], [6.094, 0.135, 21.814], [3.968, 10.388, 19.383], [3.329, 8.892, 23.571], [8.614, 7.133, 21.62], [0.964, 3.743, 18.578], [7.38, 8.913, 20.046], [0.886, 0.229, 19.042], [8.617, 3.634, 21.621], [4.62, 4.863, 19.524], [4.622, 3.635, 23.202], [7.206, 5.387, 22.106], [0.809, 7.852, 17.146], [9.316, 0.768, 16.015], [6.089, 7.136, 21.812], [0.522, 1.884, 23.622], [0.522, 8.886, 23.624], [8.814, 3.186, 13.995], [1.982, 9.821, 14.585], [6.12, 3.446, 19.329], [7.278, 1.93, 20.025], [2.122, 5.529, 19.983], [3.368, 0.136, 21.613], [5.769, 8.883, 23.627], [2.243, 9.252, 19.936], [9.873, 3.634, 23.202], [6.345, 6.3, 13.856], [1.955, 5.389, 22.1], [7.98, 0.513, 17.481], [7.592, 4.444, 14.994], [9.877, 9.433, 19.168], [1.959, 1.887, 22.099], [0.838, 7.138, 21.809], [3.11, 6.426, 17.8], [7.209, 1.885, 22.107], [2.048, 1.744, 20.028], [9.876, 1.54, 19.68], [5.54, 8.238, 16.941], [8.149, 7.039, 19.406], [6.093, 3.636, 21.815], [7.224, 5.319, 19.976], [1.958, 8.887, 22.098], [0.842, 0.136, 21.808], [0.52, 5.386, 23.625], [5.767, 5.386, 23.628], [6.502, 3.236, 17.499], [1.006, 6.138, 18.103], [9.871, 7.135, 23.202], [8.62, 0.129, 21.621], [2.729, 0.277, 17.93], [10.022, 2.655, 15.416], [9.746, 5.789, 19.116], [8.336, 0.145, 19.45], [3.366, 3.637, 21.618], [9.876, 0.133, 23.201], [8.58, 5.387, 23.575], [8.582, 1.887, 23.576], [1.7, 8.009, 15.381], [3.326, 5.391, 23.571], [5.223, 10.347, 17.387], [4.568, 2.071, 19.44], [7.207, 8.885, 22.105], [3.362, 7.144, 21.616], [0.841, 3.637, 21.809], [3.33, 1.888, 23.57], [4.618, 7.137, 23.2], [5.77, 1.885, 23.628], [3.866, 6.684, 19.606], [7.166, 7.424, 17.815], [8.58, 8.884, 23.578], [2.94, 3.463, 19.346], [6.311, 1.514, 16.416], [5.569, 8.359, 12.704], [1.653, 5.48, 13.206], [3.416, 0.122, 15.989], [6.418, 8.628, 15.216], [0.389, 0.99, 17.234], [3.459, 5.153, 16.083], [5.419, 6.076, 16.246], [0.492, 6.071, 11.582], [2.835, 8.047, 12.724], [10.473, 4.043, 12.915], [3.553, 2.593, 13.934], [1.127, 5.203, 16.451], [2.125, 9.963, 12.413], [4.704, 8.437, 19.065], [9.511, 9.636, 14.998], [4.933, 4.135, 14.803], [3.619, 8.556, 16.155], [2.741, 6.464, 14.699], [1.235, 3.024, 16.495], [3.255, 3.546, 17.371], [9.833, 3.613, 19.807]]}, "run_times": ["melt and quench of 2 cells with the learned potential PET-MAD, 64 runs (166 atoms): 2,356 to 4,833 s each on 4 vCPUs (AMD EPYC, Intel Xeon).", "r²SCAN relaxation, 128 runs (166 atoms): 92 to 1,070 s each on 16 vCPUs (AMD EPYC, Intel Xeon).", "HSE06 single point, 4 runs (166 atoms): 469 to 972 s each on 16 vCPUs (AMD EPYC, Intel Xeon)."]}